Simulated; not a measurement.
{"reaction": "LaCl2(NH2) → LaCl2 + NH2", "what": "Loss of NH2 from amidodichlorolanthanum as a radical, in the gas", "ligands": {"NH2": "amido"}, "about": "Each species is calculated as one uncharged molecule in vacuum, in its lowest form found, whatever its form in a real solid, liquid or vapour. Molecules are chosen to fill series, and some have never been made.", "series": ["Loss of NH2 from MCl2(NH2) as a radical, in the gas", "Loss of X from LaCl2X as a radical, in the gas", "Loss of NH2 from La(NH2)Z2 as a radical, in the gas"], "method": {"program": "The DFT code, in Gaussian basis sets, with all electrons and scalar relativity (X2C).", "structures": "Shapes, conformers and spins were searched with the learned potential OrbMol-v2. The lowest few of each spin were then relaxed in PBE0-D3(BJ), which also gave the harmonic vibrations. That used x2c-TZVPPall on C and H, and the energies' basis on other atoms.", "energies": "Single points on those structures, each with a search for lower electronic states, in x2c-TZVPPall (quadruple zeta from K on) with added diffuse functions, and with no counterpoise correction. Open shells are unrestricted, and so is a singlet where that lowers it. Each species has the spin that is lowest in ωB97M-V, which is the main method. ωB97M(2) is a double hybrid. Its second-order term can fail badly for a partly filled d shell, above all in the first row.", "CCSD(T)": "On restricted Hartree–Fock orbitals, in x2c-TZVPPall, plus MP2's change on going to x2c-QZVPPall with added diffuse functions. Hf to Hg instead have cc-pwCVTZ-PP and cc-pwCVQZ-PP, with core potentials. The valence is correlated, with any shells just under it, and the rest is frozen. It isn't extrapolated to a complete basis.", "thermal_terms": "An ideal gas at 1 bar, of rigid rotors with PBE0-D3(BJ)'s unscaled harmonic vibrations. The entropy of modes under about 100 cm⁻¹ is damped by Grimme's formula. Only one conformer counts, so entropies and free energies of floppy molecules are rough. All the methods share these terms, and the spin–orbit shift.", "charges_and_bond_orders": "Intrinsic charges and spin populations come from the DFT code's own form of intrinsic atomic orbitals, and bond orders are Wiberg–Mayer indices in similar orbitals.", "spin_orbit_coupling": "Its shift is that of self-consistent two-component PBE0, in a triple-zeta basis with spin–orbit core potentials on heavy atoms. A light degenerate radical has its first-order lowering instead, and a free F, Cl or Br atom has its hydride's shift plus that lowering (an atom's from the DFT code's built-in PBE atom)."}, "check_against_measurements": "This reaction counts as unchecked, as the check had too few cases like it. On 30 measured transition metals' bond enthalpies (nearly all to F, Cl or methyl, and none of them to Zr or Hf), ωB97M-V is off by a mean of 18 kJ/mol (4.8%), and passes the marks that were set beforehand.", "check_of_the_search": "Of 139 random reactions that were searched again, with 2.5 times the effort and other random starts, 0 of 263 species and 2 of 32 saddles came out over 4 kJ/mol lower. The largest fall in a barrier was 41 kJ/mol (13%). The reaction enthalpies moved by a mean of 0.1 kJ/mol (0.04%). That leaves out 1 whose repeat hadn't ended.", "products_less_reactants": {"enthalpy_at_298_K_kJ_per_mol": {"ωB97M-V": 426.3, "PBE0-D3(BJ)": 406.7, "r²SCAN-D4": 399.3, "ωB97M(2)": 416.0, "CCSD(T)": 410.7}, "agreement": "The 5 values agree on its sign. They span 27 kJ/mol, or 6% of ωB97M-V's.", "its_parts_kJ_per_mol": {"ωB97M-V electronic energy": 436.1, "spin–orbit shift": 0.0, "PBE0-D3(BJ) zero-point energy": -12.3, "heating to 298 K": 2.5}, "PBE0-D3(BJ)_entropy_at_298_K_J_per_mol_K": 145, "ωB97M-V_Gibbs_energy_at_1_bar_kJ_per_mol": {"298 K": 383, "500 K": 353, "700 K": 323}, "D3(BJ)_dispersion's_part_of_PBE0's_value_kJ_per_mol": 2.4}, "the_broken_bond_in_PBE0-D3(BJ)": {"ligand": "NH2", "distances_Å": {"La–N": 2.211}, "bond_order": 1.17, "relaxed_force_constant_N_per_m": 223, "ligand's_intrinsic_charge_e": -0.32, "ligand's_Bader_charge_e": -0.62, "electronic_energy_to_part_the_unrelaxed_fragments_kJ_per_mol": 422, "their_relaxation_afterwards_kJ_per_mol": {"the rest": -6, "the ligand": -1}}, "ceilings_on_the_rate": {"method": "A rough ceiling, as no path was searched: the equilibrium constant, times the rate at which the two products would rejoin if every collision of hard spheres 5 Å across did so, and at most kT/h. A barrier to rejoining, a change of spin or the need to line up makes the real rate lower, perhaps by powers of ten. It's the forward rate alone, in the high-pressure limit, so a small molecule at a reactor's pressure can be far slower, and a surface far faster. The rates aren't checked against measurements, and an error of 10 kJ/mol changes one 8-fold at 300 °C. The methods share their entropies, whose error can be tenfold too, and isn't in the spread.", "200 °C": {"log10_of_the_rate_per_s": {"ωB97M-V": -29.4, "PBE0-D3(BJ)": -27.2, "r²SCAN-D4": -26.4, "ωB97M(2)": -28.3, "CCSD(T)": -27.7}, "spread_across_methods_in_powers_of_ten": 3.0, "in_ωB97M-V": {"set_by": "the products' parting", "ΔH_kJ_per_mol": 425, "log10_of_the_prefactor_of_exp(−ΔH/RT)_per_s": 17.5}}, "300 °C": {"log10_of_the_rate_per_s": {"ωB97M-V": -21.2, "PBE0-D3(BJ)": -19.4, "r²SCAN-D4": -18.8, "ωB97M(2)": -20.3, "CCSD(T)": -19.8}, "spread_across_methods_in_powers_of_ten": 2.5, "in_ωB97M-V": {"set_by": "the products' parting", "ΔH_kJ_per_mol": 423, "log10_of_the_prefactor_of_exp(−ΔH/RT)_per_s": 17.4}}, "400 °C": {"log10_of_the_rate_per_s": {"ωB97M-V": -15.5, "PBE0-D3(BJ)": -13.9, "r²SCAN-D4": -13.4, "ωB97M(2)": -14.7, "CCSD(T)": -14.3}, "spread_across_methods_in_powers_of_ten": 2.1, "in_ωB97M-V": {"set_by": "the products' parting", "ΔH_kJ_per_mol": 422, "log10_of_the_prefactor_of_exp(−ΔH/RT)_per_s": 17.3}}}, "species": [{"species": "LaCl2(NH2)", "name": "amidodichlorolanthanum", "formula": "H2Cl2LaN", "spin": "singlet", "starts_relaxed": {"by the learned potential": 24, "by DFT, until clearly higher": 3}, "in_PBE0-D3(BJ)": {"bonds_to_the_centre": [{"ligand": "Cl", "count": 2, "distances_Å": {"La–Cl": 2.612}, "bond_order": 0.93, "relaxed_force_constant_N_per_m": 148, "ligand's_intrinsic_charge_e": -0.45}, {"ligand": "NH2", "count": 1, "distances_Å": {"La–N": 2.211}, "bond_order": 1.17, "relaxed_force_constant_N_per_m": 223, "ligand's_intrinsic_charge_e": -0.32}], "angles_degrees": {"Cl–La–Cl": [128], "Cl–La–N": [116]}, "centre's_charge_e": {"intrinsic": 1.22, "Bader": 2.1}, "dipole_moment_D": 3.12, "highest_filled_level_eV": -7.7, "orbital_gap_eV": 5.68, "zero_point_energy_kJ_per_mol": 67.0, "entropy_at_298_K_J_per_mol_K": 367, "strongest_harmonic_infrared_bands_[cm⁻¹,km/mol]": [[302, 145], [386, 69], [528, 344], [1534, 34], [3514, 21]], "atoms_Å": "La 0.000 0.000 0.000; Cl 0.168 -2.607 -0.014; Cl 0.203 1.647 -2.018; N -0.368 0.932 1.971; H -0.463 1.923 2.164; H -0.475 0.451 2.858"}}, {"species": "LaCl2", "name": "lanthanum dichloride", "formula": "Cl2La", "spin": "doublet", "⟨S²⟩_in_ωB97M-V": 0.751, "starts_relaxed": {"by the learned potential": 8, "by DFT, until clearly higher": 3}, "in_PBE0-D3(BJ)": {"bonds_to_the_centre": [{"ligand": "Cl", "count": 2, "distances_Å": {"La–Cl": 2.543}, "bond_order": 1.11, "relaxed_force_constant_N_per_m": 169, "ligand's_intrinsic_charge_e": -0.36}], "angles_degrees": {"Cl–La–Cl": [116]}, "centre's_charge_e": {"intrinsic": 0.72, "Bader": 1.41}, "centre's_intrinsic_spin_population": 1.02, "dipole_moment_D": 4.86, "highest_filled_level_eV": -4.35, "orbital_gap_eV": 2.19, "zero_point_energy_kJ_per_mol": 4.2, "entropy_at_298_K_J_per_mol_K": 317, "strongest_harmonic_infrared_bands_[cm⁻¹,km/mol]": [[323, 160]], "atoms_Å": "La 0.000 0.000 0.000; Cl -2.368 -0.686 0.623; Cl 1.252 -1.591 -1.539"}}, {"species": "NH2", "name": "aminyl radical", "formula": "H2N", "smiles": "[NH2]", "spin": "doublet", "⟨S²⟩_in_ωB97M-V": 0.753}], "run_times": ["search over shapes, conformers and spins, with the learned potential OrbMol-v2, 3 runs (3 to 6 atoms): 11 to 18 s each on 4 vCPUs (AMD EPYC).", "PBE0-D3(BJ) relaxations and vibrations, in the DFT code, 3 runs (3 to 6 atoms): 11 to 390 s each on 4 vCPUs (AMD EPYC).", "single points in four functionals, with PBE0's charges and bond orders, in the DFT code, 3 runs (3 to 6 atoms): 13 to 124 s each on 4 vCPUs (AMD EPYC).", "PBE0 single points without and with spin–orbit coupling, in the DFT code, 3 runs (3 to 6 atoms): 6 to 23 s each on 4 vCPUs (AMD EPYC).", "CCSD(T) in a triple-zeta basis, and MP2 in a quadruple-zeta one, in the DFT code (6 atoms): 35 s on 16 vCPUs (AMD EPYC).", "CCSD(T) in a triple-zeta basis, and MP2 in a quadruple-zeta one, in the DFT code (3 atoms): 99 s on 8 vCPUs (AMD EPYC).", "CCSD(T) in a triple-zeta basis, and MP2 in a quadruple-zeta one, in the DFT code (3 atoms): 6 s on 4 vCPUs (AMD EPYC).", "PBE0-D3(BJ) single points of the two unrelaxed fragments, in the DFT code (3 atoms): 20 s on 4 vCPUs (AMD EPYC)."]}